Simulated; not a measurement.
{"formula": "RbPuTe4", "space_group": "P4/nbm", "property": "orbital make-up of the electronic states", "method": {"name": "r²SCAN+rVV10, with Löwdin's projections of the states", "program": "our DFT code", "known_error": "In our tests on 61 crystals, our DFT code and VASP agreed within 0.05 eV on a centre and 1 point on a share nine times in ten, but another choice of orbitals often changes a share by 10 to 60% of itself, and typically moves a centre by 0.1 eV, or by 0.3 for an early metal's d and 0.7 for a metal's p."}, "notes": ["Our DFT code projects the states on free atoms' orbitals, made orthogonal by Löwdin's method, and our own script averages over energy, so counts and shares are approximate.", "A shell's centre is the mean energy of the middle 80% of its filled states, over all its element's atoms, and its marks are the means around their 10% and 90% points. Its count includes its share of the bonds, so a formally empty shell has one too.", "Energies are from the valence-band top, and states are counted down to −12 eV, or −17 for Rb 4p, Pu 6d, Te 5s and Te 5p. A shell may have gaps between its marks, so its centre is a mean and needn't be a level. Weight in a distant band can pull a mark far out, and the centre too.", "In reality the 5f states of Pu are much changed by spin–orbit coupling and by correlation, which are left out, so their figures are only a rough guide.", "The shares of the highest filled and the lowest empty state are means over any states that are degenerate with them. Those within 0.3 eV can differ, since a flatter band nearby can outweigh that state.", "The rest of the states lies in shells that aren't named, such as most elements' outer s, or in no orbital, as between the atoms. Most metals' empty p shells aren't projected on, so their neighbours' counts and shares take in part of that weight.", "The d shell of Pu is wide enough to take in part of the neighbours' states, so its weight in the filled states can be too high.", "These states are calculated without spin–orbit coupling, which would split Rb 4p and Te 5p.", "The remaining notes are on the crystal's structure and ground state.", "A partly filled 5f shell has several states in r²SCAN, and a calculation can end in one that is up to 0.1 eV per atom above the lowest, with another gap and another ranking of the magnetic orders.", "With moments on an open 5f shell, the gap in r²SCAN+rVV10 was typically one to two thirds of HSE06's in our tests, both without spin–orbit coupling, which may narrow them.", "With spin–orbit coupling a gap in r²SCAN+rVV10 is usually too narrow, so it needn't be nearer the real one than the gap without.", "r²SCAN+rVV10 can choose the wrong magnetic order, or give one to a crystal that really has none."], "caution": "The crystal's structure or ground state is in some doubt; see the notes after the results.", "structure": {"origin_choice": 2, "cell": {"a": 6.9, "c": 9.037}, "sites": [["Rb", "2a", 0.25, 0.25, 0], ["Pu", "2b", 0.25, 0.25, 0.5], ["Te", "8m", 0.107, 0.893, 0.2931]], "relaxed_in": "r²SCAN+rVV10", "starting_structure": "a calculated one from the Alexandria database"}, "values": {"filled_shells": {"Rb 4p": {"electrons_per_atom": 6.0, "centre_eV": -11.23, "lower_mark_eV": -11.4, "upper_mark_eV": -11.1}, "Pu 6d": {"electrons_per_atom": 2.3, "centre_eV": null, "lower_mark_eV": null, "upper_mark_eV": -0.7}, "Pu 5f": {"electrons_per_atom": 5.3, "centre_eV": -0.75, "lower_mark_eV": -1.6, "upper_mark_eV": -0.1}, "Te 5s": {"electrons_per_atom": 1.7, "centre_eV": -10.72, "lower_mark_eV": -12.2, "upper_mark_eV": -8.3}, "Te 5p": {"electrons_per_atom": 4.3, "centre_eV": -2.27, "lower_mark_eV": -4.5, "upper_mark_eV": -0.7}}, "shares_within_0.3_eV_of_the_valence_band_top_percent": {"Pu 5f": 69, "Te 5p": 26, "Pu 6d": 4, "the rest": 1}, "shares_within_0.3_eV_of_the_conduction_band_bottom_percent": {"Pu 5f": 86, "Te 5p": 9, "Pu 6d": 3, "Te 5s": 1, "the rest": 1}, "shares_of_the_highest_filled_state_percent": {"Te 5p": 57, "Pu 6d": 26, "Pu 5f": 17}, "shares_of_the_lowest_empty_state_percent": {"Pu 5f": 84, "Te 5p": 9, "Pu 6d": 6, "Te 5s": 1, "the rest": 1}}, "ground_state": {"method": "r²SCAN+rVV10", "program": "our DFT code", "energy_above_hull_meV_per_atom": 0, "magnetic_order": "antiferromagnetic"}, "notes_on_the_results": {"notes": ["Part of Pu 6d lies far down, among the s bands, which pull its lower mark down to −11.1 eV, and can pull its centre too, which comes out at −3.66 eV, so neither is given as a value.", "The highest energy at which Rb 4p holds most of the states is −11.05 eV, and the next band begins 0.85 eV above that.", "The remaining notes are on the crystal's structure and ground state.", "The ground state's moments on plutonium are the spins alone, without the orbital moments that spin–orbit coupling brings. The real moments on plutonium, and their order, may be quite different, or they may vanish.", "In its magnetic order, a distortion shifts atoms by up to 0.01 Å, which is averaged out in the structure that is given.", "The ground state's band edges weren't searched for again with spin–orbit coupling, so its gap with that may be too wide."]}, "run_times": {"this_property": ["Our DFT code, r²SCAN+rVV10 single point with density of states (24 atoms, 45 k-points, 200-point k-mesh for the density of states, spin-polarised): 15 min on 16 vCPUs (Intel Xeon)."]}}